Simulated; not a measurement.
{"formula": "Ru2TiSi", "space_group": "Fm-3m", "property": "elastic stiffness", "method": {"name": "r²SCAN, from the stresses under strains of about 1% with the atoms relaxed, at 0 K", "program": "dft", "known_error": "In our tests of r²SCAN on semiconductors and insulators without moments, the bulk modulus was typically 6% from the measured one (167 crystals), and the shear modulus 4%, mostly too high (57)."}, "notes": ["The constants are the independent ones, in Voigt's notation.", "The first three moduli are a polycrystal's, as Hill's means of Reuss's and Voigt's bounds, and they give the sound speeds and the Debye temperature. The hydrostatic bulk modulus is a single crystal's, in the limit of zero pressure. The minimum conductivity is Cahill's estimate of what vibrations alone would carry in the same solid fully disordered, at high temperature, and isn't the crystal's.", "An elastically stable crystal can still have unstable vibrations.", "The remaining notes are on the crystal's structure and ground state.", "In an intermetallic compound, boride, carbide or silicide of a transition metal, the gap in r²SCAN can be too wide as well as too narrow."], "values": {"bulk_modulus_GPa": 266, "shear_modulus_GPa": 149, "young_modulus_GPa": 377, "poisson_ratio": 0.26, "elastically_stable": true, "elastic_constants_GPa": {"C11": 499, "C12": 150, "C44": 134}, "density_g_per_cm3": 8.72, "hydrostatic_bulk_modulus_GPa": 266, "bulk_modulus_bounds_GPa": [266, 266], "shear_modulus_bounds_GPa": [148, 150], "universal_anisotropy_index": 0.08, "bulk_over_shear_modulus": 1.79, "young_moduli_along_x_y_z_GPa": [430, 430, 430], "linear_compressibilities_along_x_y_z_per_TPa": [1.25, 1.25, 1.25], "longitudinal_sound_speed_km_per_s": 7.3, "transverse_sound_speed_km_per_s": 4.13, "mean_sound_speed_km_per_s": 4.6, "debye_temperature_K": 579, "minimum_lattice_thermal_conductivity_W_per_m_K": 1.5}, "structure": {"cell": {"a": 5.96}, "sites": [["Ru", "8c", 0.25, 0.25, 0.25], ["Ti", "4a", 0, 0, 0], ["Si", "4b", 0.5, 0.5, 0.5]], "relaxed_in": "r²SCAN", "starting_structure": "a calculated one from the Materials Cloud three-dimensional crystals database, as copied in the data set Massive Atomic Diversity"}, "ground_state": {"method": "r²SCAN", "program": "dft", "energy_above_hull_meV_per_atom": 0, "magnetic_order": "none"}, "run_times": {"this_property": ["r²SCAN relaxation in a fixed cell for the elastic constants, 2 runs (4 atoms, 18×18×18 k-mesh, 3 steps): 34 s each on 16 vCPUs (AMD EPYC)."]}}